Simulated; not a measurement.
{"formula": "Ba2VO4", "space_group": "P2_1/c", "property": "electronic permittivity and Born charges", "method": {"name": "HSE06 perturbation theory, with the ions held, on the structure from r²SCAN+U (U = 1 eV on V), in its magnetic order", "program": "dft", "known_error": "In our tests of HSE06 on 15 magnetic insulators, beside four in which it gave no value or didn't finish, the electronic permittivity was typically 6% from the measured one, and no crystal's mean error was much over 10%, except in two compounds of Eu, whose values were 20 and 51% too high."}, "notes": ["The indices and the reflectance, at normal incidence, hold well below the gap and above the vibrations, and the polarisability is by Clausius and Mossotti's relation. A single permittivity is a mean over directions, and the single index and the reflectance follow from the mean electronic permittivity. The principal indices are listed lowest first, and the birefringence is their spread.", "Tensors have x along a and y in the plane of a and b, and a Born tensor is that of the atom at its site's listed position, with a row for each direction of the field. An element's sites are numbered in the structure's order.", "The structure's stability wasn't tested in HSE06.", "The remaining notes are on the crystal's structure and ground state.", "r²SCAN+U can choose the wrong magnetic order, or give one to a crystal that really has none.", "A U can give moments to a compound with one d electron that really has none, as it does the metal SrVO₃, and VO₂, whose ions really pair."], "caution": "Some of these results are doubtful; see the notes after them.", "values": {"electronic_permittivity": 3.69, "refractive_index": 1.92, "principal_refractive_indices": [1.889, 1.936, 1.941], "birefringence": 0.052, "reflectance_below_the_gap": 0.1, "electronic_polarisability_Å3_per_formula_unit": 13.7, "electronic_permittivity_tensor": [[3.74, 0, 0.03], [0, 3.77, 0], [0.03, 0, 3.57]], "born_charges_e": [{"site": "Ba1", "mean": 2.89, "tensor": [[2.88, -0.16, -0.1], [0.11, 2.7, -0.01], [0.05, -0.17, 3.09]]}, {"site": "Ba2", "mean": 2.74, "tensor": [[2.72, 0.06, 0.1], [0.02, 3.14, -0.01], [-0.08, 0.09, 2.37]]}, {"site": "V", "mean": 3.63, "tensor": [[3.97, 0.04, 0.07], [0.03, 3.83, 0.02], [0.18, 0.08, 3.08]]}, {"site": "O1", "mean": -2.33, "tensor": [[-3.1, -0.65, 0.47], [-0.69, -2.09, 0.36], [0.58, 0.35, -1.79]]}, {"site": "O2", "mean": -2.28, "tensor": [[-1.81, 0.18, 0.23], [0.15, -2.06, -0.55], [0.19, -0.62, -2.97]]}, {"site": "O3", "mean": -2.3, "tensor": [[-1.55, 0.29, 0.1], [0.37, -3.82, 0.14], [0.07, 0.23, -1.54]]}, {"site": "O4", "mean": -2.35, "tensor": [[-3.11, -0.23, -0.87], [-0.25, -1.7, -0.33], [-0.99, -0.11, -2.24]]}]}, "structure": {"cell": {"a": 6.128, "b": 7.69, "c": 11.645, "beta": 117.86}, "sites": [["Ba", "4e", 0.0266, 0.0043, 0.3029], ["Ba", "4e", 0.3154, 0.6564, 0.575], ["V", "4e", 0.3401, 0.2193, 0.5816], ["O", "4e", 0.142, 0.178, 0.1352], ["O", "4e", 0.2468, 0.174, 0.9268], ["O", "4e", 0.2904, 0.5078, 0.0824], ["O", "4e", 0.3357, 0.7405, 0.3313]], "relaxed_in": "r²SCAN+U (U = 1 eV on V)", "starting_structure": "a calculated one from the Materials Project"}, "ground_state": {"method": "r²SCAN+U", "program": "dft", "energy_above_hull_meV_per_atom": 0, "magnetic_order": "ferromagnetic", "kind_of_order_is_decided_in_this_method": false}, "notes_on_the_results": {"notes": ["Where the gap without exact exchange is narrow or closed, as it is here, HSE06's electronic permittivity can be far off.", "The remaining notes are on the crystal's structure and ground state.", "The lowest calculated mixture of competing phases rests on the fitted energy of V, with which that metal's compounds are usually off by 0.1 eV for each of its atoms, and seldom by over 0.3. Alloys and other metal-rich compounds of V are left out in r²SCAN+U, and one of them might lower the mixture.", "The magnetic order is undecided, since the lowest states are too close to rank with confidence.", "The gap depends on the order: in r²SCAN+U and on the same k-points, another state, with opposed spins and no net moment, has a gap that is 0.11 eV wider."]}, "run_times": {"this_property": ["HSE06 single point (28 atoms, 24 k-points, spin-polarised): 8.2 min on 16 vCPUs (AMD EPYC).", "HSE06 DFPT permittivity and Born charges with their ground state (28 atoms, 24 k-points, spin-polarised): 2.7 h on 32 vCPUs (Intel Xeon).", "Together these used 87 vCPU-hours."]}}